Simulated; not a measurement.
{"formula": "V3Mn2Rh", "space_group": "P4/mmm", "property": "electric field gradients and quadrupole couplings", "method": {"name": "r²SCAN", "program": "dft", "known_error": "In our tests on 74 crystals, none a known magnet or with a U, 83 quadrupole couplings lay typically 10% from the measured ones, but small ones can be far off, and in four salts with nearly degenerate d orbitals Fe's Mössbauer splittings were mostly 1.6 to 3 times too large."}, "notes": ["The gradients are for atoms at rest. Vzz is the tensor's principal value of largest size. A coupling is the size of eQVzz/h, for the isotope's tabulated quadrupole moment Q (Stone, IAEA, INDC(NDS)-0833, 2021). A site's number counts its element's sites in the structure's order.", "The gradients are those of the magnetic state, whose order, uneven filling of the orbitals or slight distortion can give a site a gradient or an asymmetry that the structure's symmetry forbids. Where it makes a site's atoms differ, the largest is given. An NQR line leaves out the hyperfine field of that order, which would split it.", "The remaining notes are on the crystal's structure and ground state.", "r²SCAN can give a metal moments that are too large, or that the real one lacks, and can choose the wrong order.", "r²SCAN's large moments on V made several metals' volumes over 5% too large in our tests."], "caution": "Some of these results are doubtful; see the notes after them.", "structure": {"cell": {"a": 2.973, "c": 9.171}, "sites": [["V", "1a", 0, 0, 0], ["V", "2g", 0, 0, 0.3259], ["Mn", "2h", 0.5, 0.5, 0.1623], ["Rh", "1d", 0.5, 0.5, 0.5]], "relaxed_in": "r²SCAN", "starting_structure": "a calculated one from the Alexandria database"}, "values": {"sites": {"V1": {"Vzz_1e21_V_per_m2": 0.85, "asymmetry": 0.0, "Vzz_axis": "along c", "isotope": "51V", "quadrupole_coupling_size_MHz": 1.07, "highest_NQR_line_MHz": 0.228}, "V2": {"Vzz_1e21_V_per_m2": 0.24, "asymmetry": 0.0, "Vzz_axis": "along c", "isotope": "51V", "quadrupole_coupling_size_MHz": 0.297, "highest_NQR_line_MHz": 0.064}, "Mn": {"Vzz_1e21_V_per_m2": 0.22, "asymmetry": 0.0, "isotope": "55Mn", "quadrupole_coupling_size_MHz": 1.79, "highest_NQR_line_MHz": 0.536}, "Rh": {"Vzz_1e21_V_per_m2": -1.4, "asymmetry": 0.0}}}, "ground_state": {"method": "r²SCAN", "program": "dft", "energy_above_hull_meV_per_atom": 60, "magnetic_order": "ferrimagnetic"}, "notes_on_the_results": {"notes": ["By Löwdin's projections, V1's d orbitals hold 3.94 electrons, and dxy + dx²−y² − (dxz + dyz)/2 − dz² is +0.02, with z along the axis of Vzz; V2's d orbitals hold 3.87 electrons, and dxy + dx²−y² − (dxz + dyz)/2 − dz² is +0.04, with z along the axis of Vzz. These counts move charge from anions to cations, so they compare only between sites with like neighbours, and to about 0.03 electron. A positive imbalance makes Vzz more positive, but uneven p orbitals, which aren't counted, often outweigh it.", "At Mn and Rh, a coarser mesh of k-points may change the gradient by up to a quarter, or by 0.04 × 10²¹ V/m² where it is small."]}, "run_times": {"this_property": ["r²SCAN single point with electric field gradients, 2 runs (6 atoms, spin-polarised): 34 s (2,250 k-points) and 54 s (4,704 k-points) on 16 vCPUs (AMD EPYC).", "r²SCAN single point (6 atoms, 1,152 k-points, spin-polarised): 65 s on 4 vCPUs (AMD EPYC).", "Together these used 28 vCPU-minutes."]}}